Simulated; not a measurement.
{"formula": "AlCrRhO6", "space_group": "P4_2nm", "property": "relaxed structure and formation energy", "method": {"name": "r²SCAN", "program": "dft", "known_error": "On oxides and halides in our tests, it missed measured formation enthalpies by 0.07 eV per atom and volumes by 1% on average. Its competing phases and elements may have used any of our builds. Put on one zero, their energies agreed within 0.13 meV per atom in nine of ten, but about one magnetic run in fifty ended in another state."}, "notes": ["A learned potential took the relaxation's first steps, and DFT finished it. No distortion of lower symmetry was looked for, except any that an order of spins or orbitals brings, so the crystal may be unstable against one.", "The hull is built from a list of measured and predicted phases of these elements, in the same method. Most of those were relaxed by a learned potential and then loosely by DFT, which in a few left the potential's cell as it was.", "In our tests the cohesive energies of 22 transition metals missed by 0.4 eV per atom on average, and a compound carries its elements' errors in proportion.", "The states at the Fermi level are averaged over about 0.1 eV.", "A label such as O1 counts that element's sites, in the structure's order.", "Our list of phases has no other structure of this formula, so none was compared.", "Without a U, r²SCAN can turn an insulating oxide or halide with moments into a metal.", "The calculation leaves out spin–orbit coupling, which is strong on Rh, and can change or remove the moments, and with them the order and any gap.", "r²SCAN can give a metal moments that are too large, or that the real one lacks, and can choose the wrong order."], "values": {"formation_energy_eV_per_atom": -1.91, "energy_above_hull_meV_per_atom": 71, "cohesive_energy_eV_per_atom": 5.2, "band_gap_eV": 0.0, "states_at_fermi_level_per_eV_per_atom": 0.26, "unenhanced_sommerfeld_coefficient_mJ_per_K2_per_mol_of_atoms": 0.61, "density_g_per_cm3": 5.36, "volume_Å3_per_atom": 9.57, "magnetic_order": "ferrimagnetic", "kind_of_order_is_decided_in_this_method": true, "net_moment_μB_per_formula_unit": 0.0, "dimensions_of_bonding": 3, "is_polar": true, "nearest_neighbours_Å": {"Cr–O": 1.87, "Al–O": 1.88, "Rh–O": 1.94}, "neighbours": {"Al": "6 O (4 at 1.88 and 2 at 1.90 Å) [AlO₆ octahedron, angles 78 to 99°]", "Cr": "6 O (2 at 1.87, 2 at 1.88 and 2 at 1.89 Å) [CrO₆ octahedron, angles 79 to 99°]", "Rh": "6 O (2 at 1.94, 2 at 1.96 and 2 at 1.97 Å) [RhO₆ octahedron, angles 78 to 101°]", "O1": "1 Cr at 1.87 Å, 1 Al at 1.88 Å and 1 Rh at 1.94 Å", "O2": "1 Al at 1.88 Å, 1 Cr at 1.89 Å and 1 Rh at 1.96 Å", "O3": "1 Cr at 1.88 Å, 1 Al at 1.90 Å and 1 Rh at 1.97 Å"}, "shortest_distances_of_other_pairs_Å": {"Al–Cr": 2.91, "Al–Rh": 2.92, "Cr–Rh": 2.95}, "lowest_mixture_of_other_formulas": [{"formula": "Cr5O12", "space_group": "Pbcn", "share_of_atoms": 0.378, "formation_energy_eV_per_atom": -1.969, "structure_is_from": "the Materials Project"}, {"formula": "RhO2", "space_group": "P4_2/mnm", "share_of_atoms": 0.333, "formation_energy_eV_per_atom": -0.956, "structure_is_from": "the Materials Project"}, {"formula": "Al2O3", "space_group": "R-3c", "share_of_atoms": 0.278, "formation_energy_eV_per_atom": -3.308, "structure_is_from": "the Materials Project"}, {"formula": "O2", "space_group": "C2/m", "share_of_atoms": 0.011, "formation_energy_eV_per_atom": -0.028, "structure_is_from": "the Materials Project"}], "energy_above_that_mixture_meV_per_atom": 71}, "structure": {"cell": {"a": 4.432, "c": 8.77}, "sites": [["Al", "2a", 0, 0, 0], ["Cr", "2a", 0, 0, 0.3314], ["Rh", "2a", 0, 0, 0.6676], ["O", "4c", 0.19, 0.19, 0.1665], ["O", "4c", 0.1994, 0.1994, 0.8393], ["O", "4c", 0.1976, 0.1976, 0.4933]], "relaxed_in": "r²SCAN", "before_relaxation": {"source": "a calculated one from the Alexandria database", "space_group": "P4_2nm", "cell": {"a": 4.492, "c": 8.944}, "sites": [["Al", "2a", 0, 0, 0], ["Cr", "2a", 0, 0, 0.3323], ["Rh", "2a", 0, 0, 0.6666], ["O", "4c", 0.1928, 0.1928, 0.1638], ["O", "4c", 0.1973, 0.1973, 0.8385], ["O", "4c", 0.2011, 0.2011, 0.4963]]}}, "notes_on_the_results": {"notes": ["Through its 6 O, Al shares edges with 1 Cr and 1 Rh, and corners with 4 Cr and 4 Rh. Through its 6 O, Cr shares edges with 1 Al and 1 Rh, and corners with 4 Al and 4 Rh. Through its 6 O, Rh shares edges with 1 Al and 1 Cr, and corners with 4 Al and 4 Cr.", "The formation energy is relative to fcc Al, antiferromagnetic bcc Cr, fcc Rh and O₂ molecules.", "It has no gap, as the valence and conduction bands overlap, by at least 0.36 eV."]}, "run_times": {"relaxation_and_ground_state": ["The learned potential PET-OMat, first guess at the structure, which DFT may not use (18 atoms): 14 s on 4 vCPUs (AMD EPYC).", "r²SCAN single point, 2 runs (18 atoms, spin-polarised): 2.1 min (75 k-points) and 2.5 min (150 k-points, light settings) on 4 vCPUs (AMD EPYC).", "r²SCAN single point, 4 runs (spin-polarised, light settings): from 98 s (18 atoms, 192 k-points) to 4.1 min (36 atoms, 128 k-points) on 16 vCPUs (AMD EPYC), summing to 13 min.", "r²SCAN relaxation, 2 runs (spin-polarised, 6 steps): 19 s (18 atoms, 216 k-points) and 38 s (36 atoms, 147 k-points) on 16 vCPUs (AMD EPYC).", "r²SCAN single point, 6 runs (18 atoms, light settings): from 13 s (192 k-points) to 30 s (256 k-points, spin-polarised) on 4 vCPUs (AMD EPYC), summing to 2.3 min.", "r²SCAN single point, 13 runs (spin-polarised): from 11 s (18 atoms, 192 k-points, light settings) to 43 s (36 atoms, 256 k-points) on 16 vCPUs (AMD EPYC), summing to 4.1 min.", "r²SCAN single point with band energies, 5 runs (18 atoms, 512 k-points, spin-polarised): from 22 s (bands at 18 k-points) to 59 s (bands at 415 k-points) on 16 vCPUs (AMD EPYC), summing to 2.7 min.", "Together these used 6.0 vCPU-hours."]}}